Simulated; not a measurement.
{"formula": "YAl3(BO3)4", "space_group": "R32", "property": "sound speeds, the Debye temperature, and rough estimates of the thermal conductivity", "method": {"name": "Christoffel's equation for sound, starting from the crystal as relaxed in rev-vdW-DF2", "program": "VASP 6.6.1", "run_in": "rev-vdW-DF2", "by_quantity": ["Debye temperature, longitudinal speed of sound, transverse speed of sound: rev-vdW-DF2, from the elastic constants"], "in_general": "The elastic constants, from strained cells in the ground state's own method, give the speeds and the Debye temperature. Cahill's model gives the conductivity of a glass, and Slack's formula a rough one for the crystal, with no scattering calculated and the anharmonicity guessed from Poisson's ratio. In our test on 51 measured crystals, with r²SCAN's elastic constants, Slack's was typically off by a factor of 2.6, either way. The ground state's own program gives the stresses. Our own scripts fit the elastic constants to them, and apply the published formulas.", "as_run": ["These runs relaxed the crystal again, and strained it, with the PAW file Y_sv."]}, "structure": {"cell": {"a": 9.333, "c": 7.243}, "sites": [["Y", "3a", 0, 0, 0], ["Al", "9d", 0.4447, 0, 0], ["B", "3b", 0, 0, 0.5], ["B", "9e", 0.5566, 0, 0.5], ["O", "9e", 0.1488, 0, 0.5], ["O", "9e", 0.4082, 0, 0.5], ["O", "18f", 0.0327, 0.8164, 0.1876]], "relaxed_in": "rev-vdW-DF2", "starting_structure": "a calculated one from the Materials Project"}, "values": {"longitudinal_sound_speed_of_a_polycrystal_in_km/s": 9.11, "shear_sound_speed_of_a_polycrystal_in_km/s": 4.79, "Debye_mean_of_the_sound_speeds_in_km/s": 5.28, "highest_sound_speed_in_any_direction_in_km/s": 10.4, "lowest_sound_speed_in_any_direction_in_km/s": 3.85, "acoustic_impedance_of_a_polycrystal_in_MRayl": 33.6, "Debye_temperature_from_the_elastic_constants_in_K": 753, "least_lattice_thermal_conductivity_at_300_K_by_Cahill's_model_in_W/(m_K)": 1.61, "lattice_thermal_conductivity_at_300_K_by_Slack's_formula_in_W/(m_K)": 7.6}, "notes_on_the_results": {"notes": ["Sound, from the elastic constants by VASP's rev-vdW-DF2: in a polycrystal 9.11 km/s lengthwise and 4.79 in shear, from a bulk modulus of 193 GPa, a shear modulus of 84.7 GPa and a density of 3.69 g/cm³. Its acoustic impedance is 33.6 MRayl.", "The three waves' speeds in km/s are 10.30, 5.49 and 3.85 along a; 8.35, 4.36 and 4.36 along c. Over all directions they range from 3.85 to 10.40.", "Debye temperature: 753 K, from a mean speed of 5.28 km/s, which is over the single crystal's directions and weights the slowest waves most.", "Cahill's model gives 1.61 W/(m K) at 300 K for the conductivity that its lattice would have as a glass, which is roughly the least that it could have.", "Slack's formula gives 7.6 W/(m K) at 300 K, for 20 atoms in the primitive cell and a Grüneisen parameter of 1.83, which is only guessed from Poisson's ratio, 0.31. No scattering of phonons was calculated.", "These runs relaxed the crystal again, and strained it, with the PAW file Y_sv. The structure given here is from a relaxation with Y_sv_GW, and its volume is within 0.1% of theirs."]}, "run_times": {"this_calculation": ["VASP, rev-vdW-DF2 single point for the elastic constants, 2 runs (20 atoms): 39 s (3×3×3 k-mesh, spin-polarised, light settings) and 54 s (5×5×5 k-mesh) on 32 vCPUs.", "VASP, rev-vdW-DF2 relaxation for the elastic constants (20 atoms, 3×3×3 k-mesh, 3 steps): 80 s on 32 vCPUs (AMD EPYC).", "The learned potential PET-OMat, finite-difference Hessian to precondition DFT's relaxation for the elastic constants, 5 runs (20 atoms): 13 to 17 s each on 4 vCPUs, summing to 72 s.", "VASP, rev-vdW-DF2 relaxation in a fixed cell for the elastic constants, 5 runs (20 atoms, 100 k-points): from 55 s (2 steps) to 3.0 min (3 steps) on 32 vCPUs, summing to 11 min.", "Together these used 7.7 vCPU-hours."]}}